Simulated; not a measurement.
{"material": "amorphous Al₂O₃", "defect": "Eu in place of Al", "method": "These results are calculated by density functional theory, in the hybrid HSE06 unless a key names another functional. The film is modelled by 6 periodic cells, with no surface, which were chosen from 8 for a low energy and a wide gap. First the learned potential PET-MAD-S 1.6 quenched them from the melt at about 60 K/ps, with springs to keep hot anions from pairing. r²SCAN then aged each by keeping whichever of over 100 local disturbances lowered it, and r²SCAN+rVV10 relaxed it to zero stress. Plain r²SCAN then relaxed its atoms once more. Each site is a random Al atom of a cell. The film only relaxes about the defect, and isn't melted or annealed with it, so an impurity that was there during growth may be bonded otherwise. Our plane-wave PAW DFT code relaxed each charge at fixed volume and spin, first in r²SCAN (500 eV) from distorted starts and from the neighbouring charges' structures, and then in HSE06 (450 eV) from the best of those, at the k-point (¼, ¼, ¼), with Γ too for the band edges. Spin–orbit coupling and zero-point motion are left out. Charged cells have Kumagai and Oba's correction, and vertical levels that of Gake et al., both in our own code, with the film's dielectric constants from perturbation theory in r²SCAN, at Γ in one to three of its cells.", "known_error": "In our tests, mostly on vacancies, H and main-group guests in oxides and nitrides, a site's thermodynamic level in HSE06 moved by 0.05 eV in VASP at the same structures (root mean square), by 0.2 in a cell four times as large, and by 0.2 with 60% more starts, which moved a mean of six sites by 0.1. Most hardly moved, and a few by 1 eV or more. Those starts moved HSE06's vertical levels by 0.4 eV, and formation energies in both HSE06 and r²SCAN by 0.2, apart from two sites in Si₃N₄. Where we compared them, HSE06's gaps of such cells lay from about 1.5 eV under measured ones (SiO₂ and AlN) to about 1 over (Nb₂O₅), so whether a level near an edge is in a real film's gap isn't settled.", "check_against_measurements": "In HSE06, eleven vertical levels in amorphous oxides were 0.9 eV from measured absorption, photoemission and detrapping energies (root mean square), which misses our bar of 0.6, though an absorption also has the attraction that these leave out. The error in a change was 1.2 eV, against 2.1 for predicting none. HSE06's thermodynamic levels in two silicate glasses failed against redox potentials in melts: under 80% of pairs were in order, and changes were worse than predicting none. A melt compensates each charge and these cells don't, and the errors follow the defect's charge, by about 1 eV for each unit.", "warnings": ["Where a relaxed state has an unpaired hole on the film's anions, its spin was only tried parallel to the 4f shell's."], "definitions": "A level is the Fermi level at which two relaxed charges are equal in energy, whatever barrier lies between them. A vertical level keeps the atoms of its first charge, and has no attraction between electron and hole. Each method's edges are its own highest filled and lowest empty levels of the same cell with nothing added. They can be tail states, and they and the film's own traps can lie on the miscoordinated atoms that a fast quench leaves. U is the level at which a charge gains an electron less that at which it loses one. It is given only at sites where every carrier is on or beside the defect, and the spin on the Eu changes in both steps with no bond between anions made or broken, so its mean needn't be the difference of the mean levels. A carrier counts as spread if under about half of it lies in a sphere of 15 atoms' volume. So small a cell can't hold a shallow, hydrogen-like state. A state with no unpaired electron is spin-restricted. Each method has its own state of each charge, which is the lowest that it found, except that one with a spread carrier has to be 0.7 eV lower to count, and one with a carrier trapped elsewhere 0.5 eV. Charges that weren't tried can be lower, as the film itself can trap further carriers. A bond is any contact within 0.45 Å of the covalent radii's sum that no third atom bridges at over 80°. Formation energies have the Fermi level at the method's own valence edge, and exchange atoms with distorted bcc Eu and fcc Al. They leave out what the glass itself gained, where undoing the defect shows a gain. If the Eu held all the change, its formal valence would be the charge plus 3. An atom's spin or share is that in its Voronoi cell.", "charges_tried": ["+1", "0", "−1"], "site": "6 of 6", "place_angstrom": [2.98, 2.4, 10.17], "bonds_of_the_Al_that_was_there_in_r2scan": "O at 1.74, O at 1.75, O at 1.80, O at 1.85 Å", "the_host_cells_atoms_by_number_of_bonds_in_r2scan": {"Al": {"4": 23, "5": 18, "6": 3}, "O": {"2": 2, "3": 60, "4": 4}}, "structure_before_relaxing_made_from_the_r2scan_host": {"lattice_angstrom": [[10.379, -0.126, -0.168], [-0.122, 10.994, 0.298], [-0.164, 0.294, 10.325]], "positions_angstrom": {"Al1": [9.37, 5.5, 9.98], "Al2": [4.65, 4.14, 8.92], "Al3": [6.24, 9.67, 0.53], "Al4": [5.31, 1.0, 8.33], "Al5": [2.15, 4.43, 6.67], "Al6": [9.16, 10.41, 7.39], "Al7": [10.15, 7.38, 1.06], "Al8": [6.72, 7.25, 6.27], "Al9": [5.57, 5.66, 3.26], "Al10": [0.75, 8.6, 6.04], "Al11": [1.83, 10.7, 7.97], "Al12": [3.55, 9.36, 9.43], "Al13": [1.16, 7.33, 8.89], "Al14": [2.05, 1.73, 5.33], "Al15": [7.47, 1.43, 6.8], "Al16": [10.28, 11.08, 3.56], "Al17": [8.65, 8.2, 3.78], "Al18": [3.04, 5.98, 4.01], "Al19": [3.95, 3.55, 1.84], "Al20": [4.0, 6.62, 7.93], "Al21": [2.92, 0.42, 2.65], "Al22": [7.67, 2.97, 0.29], "Al23": [0.22, 1.63, 0.87], "Al24": [8.01, 4.48, 5.14], "Al25": [8.55, 0.62, 9.44], "Al26": [1.61, 8.7, 3.57], "Al27": [1.1, 4.72, 2.21], "Al28": [7.91, 8.29, 9.04], "Al29": [9.87, 2.8, 3.22], "Al30": [7.86, 5.78, 2.03], "Al31": [0.35, 6.05, 4.68], "Al32": [4.38, 8.55, 2.34], "Al33": [7.7, 0.39, 2.15], "Al34": [0.78, 10.07, 10.88], "Al35": [10.03, 5.36, 7.37], "Al36": [4.69, 3.72, 5.64], "Al37": [6.99, 10.04, 4.84], "Al38": [3.97, 9.02, 6.15], "Al39": [5.11, 0.81, 4.88], "Al40": [5.52, 6.89, 0.17], "Al41": [7.06, 4.31, 7.69], "Al42": [6.58, 2.65, 3.2], "Al43": [0.52, 2.28, 8.1], "O44": [4.55, 5.19, 4.71], "O45": [7.18, 8.22, 4.81], "O46": [6.41, 8.48, 9.95], "O47": [0.77, 9.97, 4.61], "O48": [6.97, 5.53, 6.29], "O49": [1.69, 1.3, 7.05], "O50": [0.57, 3.09, 1.83], "O51": [8.92, 2.34, 10.09], "O52": [8.6, 4.95, 8.4], "O53": [5.81, 9.51, 2.21], "O54": [10.44, 4.52, 3.46], "O55": [5.61, 1.06, 6.58], "O56": [8.2, 3.13, 3.87], "O57": [7.76, 3.13, 6.46], "O58": [5.17, 9.98, 5.28], "O59": [2.89, 7.78, 8.69], "O60": [2.81, 4.63, 2.67], "O61": [3.76, 3.77, 0.11], "O62": [8.71, 7.18, 10.12], "O63": [7.9, 10.87, 6.22], "O64": [0.64, 3.85, 7.33], "O65": [8.39, 4.48, 0.94], "O66": [7.63, 10.67, 0.83], "O67": [3.2, 5.08, 7.87], "O68": [5.5, 3.97, 2.48], "O69": [1.29, 2.3, 9.73], "O70": [0.74, 8.18, -0.24], "O71": [4.92, 7.58, 6.72], "O72": [1.93, 5.6, 5.42], "O73": [5.42, 2.56, 4.56], "O74": [4.33, 7.06, 3.25], "O75": [9.32, 1.2, 2.35], "O76": [6.41, 3.8, 9.38], "O77": [3.05, 9.62, 2.83], "O78": [6.94, 1.99, 1.59], "O79": [3.31, 0.85, 4.36], "O80": [7.06, 1.18, 8.53], "O81": [4.19, 8.06, 0.6], "O82": [9.46, 1.14, 7.66], "O83": [2.98, 3.16, 5.77], "O84": [8.5, 10.0, 3.59], "O85": [2.47, 8.45, 5.41], "O86": [6.21, 6.28, 1.62], "O87": [0.34, 5.85, 1.19], "O88": [2.14, 10.47, 9.74], "O89": [10.05, 7.63, 4.68], "O90": [1.61, 6.89, 3.4], "O91": [10.93, 8.78, 1.91], "O92": [3.58, 1.74, 1.61], "O93": [5.32, 3.91, 7.24], "O94": [10.02, 11.2, 10.48], "O95": [4.12, 2.17, 8.88], "O96": [3.39, 10.0, 7.56], "O97": [0.5, 5.73, 9.14], "O98": [4.87, 10.58, 9.69], "O99": [1.16, 11.48, 2.37], "O100": [6.63, 0.63, 3.67], "O101": [5.1, 6.08, 9.18], "O102": [7.79, 7.94, 7.4], "O103": [0.53, 7.24, 7.24], "O104": [0.4, 9.88, 7.29], "O105": [7.31, 5.49, 3.72], "O106": [0.53, 1.77, 4.43], "O107": [8.49, 9.93, 8.92], "O108": [8.81, 7.24, 2.33], "O109": [9.52, 5.26, 5.68], "Eu110": [2.98, 2.4, 10.17]}}, "gap_in_hse06_ev": 5.28, "gap_in_r2scan_ev": 4.16, "levels": [{"charges": "+1/0", "above_valence_edge_in_hse06_ev": 0.81, "below_conduction_edge_in_hse06_ev": 4.47, "above_valence_edge_in_r2scan_ev": 0.15, "notes_on_hse06": ["Here a carrier lies mainly on the film's atoms beyond the defect's first neighbours at charge +1, in a trap that the film has anyway or that the defect made."]}, {"charges": "0/−1", "above_valence_edge_in_hse06_ev": 3.99, "below_conduction_edge_in_hse06_ev": 1.29, "above_valence_edge_in_r2scan_ev": 3.03}], "vertical_levels": [{"from_charge": "0", "to_charge": "−1", "above_valence_edge_in_hse06_ev": 5.52, "below_conduction_edge_in_hse06_ev": -0.24, "notes_on_hse06": ["Here it lies within the conduction band."]}, {"from_charge": "−1", "to_charge": "0", "above_valence_edge_in_hse06_ev": 2.45, "below_conduction_edge_in_hse06_ev": 2.83}], "states_in_hse06": [{"charge": "+1", "unpaired_electrons": 7, "carriers": "some trapped elsewhere in the film", "lowest_of_the_charges_tried_at_fermi_levels": "below 0.81 eV", "formation_energy_in_r2scan_ev": 0.53, "correction_included_in_hse06_ev": 0.41, "bonds_of_the_added_Eu": "O at 2.21, O at 2.24, O at 2.28, O at 2.31, O at 2.35, O at 2.51, O at 2.77 Å", "atoms_with_most_spin": [{"atom": "Eu110", "spin": 6.02}, {"atom": "O93", "spin": 0.57, "from_the_added_atom_angstrom": 4.6, "bonds": "Al at 1.78, Al at 1.88, Al at 2.07 Å"}, {"atom": "O48", "spin": 0.32, "from_the_added_atom_angstrom": 6.6, "bonds": "Al at 1.79, Al at 1.86, Al at 1.95 Å"}], "other_minima": [{"uncorrected_energy_over_this_in_hse06_ev": 0.34, "unpaired_electrons": 7}], "unpaired_electrons_tried_in_either_method": [7], "starts": {"HSE06": 3, "r²SCAN": 9}, "largest_force_ev_per_angstrom": 0.027, "relaxed_positions_of_atoms_that_moved_over_0.15_angstrom": {"Al4": [5.38, 1.0, 8.18], "Al10": [0.85, 8.41, 6.25], "Al13": [1.19, 7.28, 9.06], "Al16": [9.99, 11.11, 3.83], "Al21": [2.69, 0.28, 2.89], "Al23": [0.23, 1.63, 0.7], "Al34": [0.8, 10.19, 11.03], "O47": [1.1, 10.41, 4.16], "O55": [5.76, 1.01, 6.46], "O61": [3.91, 3.55, 0.22], "O69": [1.11, 2.39, 9.59], "O70": [0.85, 8.19, -0.11], "O79": [3.3, 0.75, 4.6], "O84": [8.56, 9.95, 3.72], "O89": [10.24, 7.84, 4.69], "O92": [3.68, 1.71, 2.2], "O93": [5.41, 4.02, 7.11], "O95": [4.31, 2.33, 8.51], "O98": [4.77, 10.74, 9.74], "O99": [1.56, 11.41, 1.69], "O102": [7.76, 7.77, 7.47], "O103": [0.51, 7.19, 7.4], "O108": [8.91, 7.13, 2.48], "O109": [9.45, 5.42, 5.65], "Eu110": [3.09, 1.67, 10.28]}}, {"charge": "0", "unpaired_electrons": 6, "carriers": "on or beside the defect", "lowest_of_the_charges_tried_at_fermi_levels": "above 0.81 eV and below 3.99 eV", "formation_energy_in_r2scan_ev": 0.68, "bonds_of_the_added_Eu": "O at 2.16, O at 2.22, O at 2.28, O at 2.31, O at 2.33, O at 2.51, O at 2.80 Å", "atoms_with_most_spin": [{"atom": "Eu110", "spin": 6.02}], "unpaired_electrons_tried_in_either_method": [6], "starts": {"HSE06": 1, "r²SCAN": 8}, "largest_force_ev_per_angstrom": 0.011, "relaxed_positions_of_atoms_that_moved_over_0.15_angstrom": {"Al2": [4.61, 3.98, 8.92], "Al4": [5.36, 0.93, 8.19], "Al10": [0.84, 8.41, 6.26], "Al13": [1.2, 7.24, 9.05], "Al16": [10.01, 11.12, 3.84], "Al21": [2.69, 0.27, 2.92], "Al23": [0.21, 1.63, 0.71], "Al34": [0.79, 10.18, 11.03], "O47": [1.1, 10.4, 4.17], "O55": [5.74, 1.0, 6.48], "O61": [3.93, 3.51, 0.19], "O69": [1.09, 2.37, 9.6], "O70": [0.85, 8.17, -0.11], "O79": [3.3, 0.75, 4.62], "O84": [8.58, 9.97, 3.73], "O89": [10.25, 7.84, 4.68], "O92": [3.68, 1.71, 2.23], "O93": [5.29, 4.06, 7.21], "O95": [4.23, 2.17, 8.57], "O98": [4.77, 10.68, 9.76], "O99": [1.54, 11.39, 1.73], "O103": [0.5, 7.17, 7.4], "O108": [8.9, 7.15, 2.45], "O109": [9.52, 5.4, 5.62], "Eu110": [3.07, 1.63, 10.32]}}, {"charge": "−1", "unpaired_electrons": 7, "carriers": "on or beside the defect", "lowest_of_the_charges_tried_at_fermi_levels": "above 3.99 eV", "formation_energy_in_r2scan_ev": 3.71, "correction_included_in_hse06_ev": -0.02, "bonds_of_the_added_Eu": "O at 2.24, O at 2.31, O at 2.40, O at 2.45, O at 2.55, O at 2.81, O at 2.82 Å", "atoms_with_most_spin": [{"atom": "Eu110", "spin": 6.91}], "unpaired_electrons_tried_in_either_method": [7], "starts": {"HSE06": 1, "r²SCAN": 14}, "largest_force_ev_per_angstrom": 0.022, "relaxed_positions_of_atoms_that_moved_over_0.15_angstrom": {"Al2": [4.62, 3.95, 8.94], "Al16": [10.5, 11.23, 3.52], "Al21": [3.02, 0.42, 2.91], "Al34": [0.7, 9.99, 10.78], "O55": [5.77, 0.98, 6.53], "O61": [3.97, 3.61, 0.19], "O69": [1.05, 2.41, 9.65], "O79": [3.29, 0.73, 4.65], "O84": [8.3, 9.9, 3.52], "O92": [3.93, 1.76, 2.27], "O93": [5.29, 4.14, 7.24], "O95": [4.26, 2.2, 8.54], "O99": [1.35, 11.6, 2.39], "Eu110": [3.09, 1.57, 10.35]}}]}